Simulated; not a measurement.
{"what": "The least recoil energy that knocks Si off a surface, as in sputtering and in the ion step of plasma atomic layer etching", "surface": "a rearranged form of amorphous SiO₂ with F", "kick": "It's given to the Si atom, and not to the ligands that hang on it, along the outward normal.", "series": "Other records change the material, its ending, the modifier, its coverage, the kicked atoms or the angle.", "method": "Born–Oppenheimer molecular dynamics in plane-wave PAW DFT, with r²SCAN in VASP, a cutoff of 400 eV and no dipole correction. It has Γ alone, Gaussian smearing of 0.08 eV, whose free energy it follows, and the PAW files F, H, O and Si.", "search": "The kicked atoms are given one common velocity, and the rest start still, at 0 K. Velocity Verlet moves them on VASP's forces, with no thermostat and a time step that keeps each move under about 0.1 Å. As bonds stretch, the electrons are solved again from spin-polarised starts, and a lower state is taken. A trial near the threshold then goes back to about where that state became the lower. The energy that it still gains is added to the outward motion of the kicked atoms and their ligands. A trial ends once the leading atom has turned back, or has come clear, with whatever it carries, by 2.5 Å more than the covalent radii's sum and at least 4 Å, or by 0.8 Å less once it's over the whole slab and pulled by under 0.2 eV/Å. One that does neither in 1.6 ps or 700 steps, or that nears the slab's next image, counts as not leaving. One that is clear counts as leaving if it has energy to spare. That is its kinetic energy along the normal, less the binding that remains and the numerical drift of the total energy, of which a hot molecule, or one with atoms that weren't kicked, is charged only its rise's share. The binding comes from the slab and the fragment calculated apart, each neutral and as it stands. Kicks are tried until one that takes it off and one that doesn't lie within 6%. That assumes that a stronger kick never does less, which can fail where the atom runs into others or can take them with it.", "limits": "This is one site and one direction, and counts only the first flight. What leaves is taken to be neutral, and the electrons stay in their lowest state that was found. Their total spin is free to change, which a real flight may be too quick for, and would then cost more. There are no vibrations, which would spread the threshold, and no spin–orbit coupling, which would lower it for a heavy open-shell atom. It isn't the ion energy at which sputtering begins, since an ion passes on only part of its energy, and that has to be turned outwards.", "check_against_measurements": "Three thresholds in r²SCAN were checked against electron-beam damage. A threshold's largest part is the energy to free an atom, which was checked by 24 elements' cohesive energies, without zero-point or spin–orbit terms. In r²SCAN those are a mean of 0.36 eV (6%) off, and the differences between elements 0.51 eV (25%), of which 94% have the right sign. The three thresholds meet the marks that were set beforehand, and those differences miss theirs, of 20%. Neither check has a surface of this sort, so it's unchecked.", "slab": "F₆H₆O₅₄Si₂₉, over 145 Å². The slab was cut from a glass that the learned potential PET-MAD-S 1.6 quenched from the melt, and that r²SCAN+rVV10 relaxed to zero stress. Its lower part is held, and the cut bonds there are capped with H or OH. That potential chose which silanols to condense, and annealed the top, and r²SCAN+rVV10 then chose among several forms. F took the place of every silanol's OH, and one Si bears two. This is one patch of 1.5 nm² of one glass, whose sites differ from each other and from other patches'. It has strained small rings, and hollows about 5 Å deep. Its highest filled level lies at its back. All that, and any count in its name, describes the surface as it was first made. A further search with nothing added, on learned potentials and then in DFT, found a rearranged form, which is the start here. Its energy against the first, in eV a cell, is -1.61 in r²SCAN+rVV10, -1.81 in RPBE and -1.60 in rev-vdW-DF2. Back bonds broken: 3 Si–O. New ones: 3 Si–O. A real surface needn't have this form. Its lattice is r²SCAN+rVV10's, from our DFT code. Its free atoms were relaxed in r²SCAN in VASP, to a largest force of 0.04 eV/Å.", "threshold_in_r²SCAN": {"no_threshold": "The search was stopped unfinished, for want of computing time. A kick of 29.57 eV took the Si off, as SiO. One of 20.87 eV didn't."}, "the_kicked_atoms": {"about": "In r²SCAN, before the kick. Bonds are judged by distance, up to 1.25 times the covalent radii's sum, but none is counted between a compound's cations, and only one for an H on a non-metal. Bader's charges scatter by about 0.1 e between like atoms.", "kicked_mass_Da": 28.1, "depth_of_the_Si_under_the_highest_atom_Å": 1.57, "bonds_to_the_rest_Å": {"Si–O": [1.61, 1.61, 1.61], "Si–F": [1.57]}, "in_the_way": "Going straight, a kicked Si would pass 1.22 Å from F 92. They're 1.57 Å apart at rest, and their covalent radii sum to 1.68. So it probably has to squeeze past, and the threshold may not be a measure of its bonds alone.", "Bader_charges_e": {"the_kicked_Si": 3.25, "mean_of_the_atoms_that_hold_it": {"F": -0.83, "O": -1.61}}, "the_slab's_gap_on_these_k_points_eV": 6.54}, "frozen_removal_energy": {"about": "The energy to take the kicked atoms far away with every atom frozen, theirs and the slab's, as single points on the r²SCAN structure. The slab and the free atoms are each neutral, and each the lowest that a few starting spins led to. The other methods start from r²SCAN's electronic states, and only rVV10 has long-range dispersion. Nothing relaxes, so it's more than a desorption energy.", "eV": {"r²SCAN": 22.13, "r²SCAN+rVV10": 22.25, "PBEsol": 22.43, "RPBE": 20.58, "HSE06": 21.98}, "the_methods": "agree that it costs energy", "spread_eV": 1.85, "spread_%_of_r²SCAN's": 8.4, "moments_in_r²SCAN_μB": {"free Si": 2, "the slab that is left": 4.0}}, "trials_in_r²SCAN": [{"kick_eV": 20.87, "outcome": "the Si turned back", "after_fs": 205, "steps_calculated": 122, "highest_rise_of_its_centre_with_any_ligands_still_near_it_Å": 3.44, "gained_by_changes_of_spin_state_eV": 0.09, "drift_of_the_total_energy_%_of_the_kick": -0.2}, {"kick_eV": 29.57, "outcome": "SiO leaves", "others_that_flew_clear_and_were_taken_out": ["F, with 1.34 eV along the normal"], "after_fs": 86, "steps_calculated": 78, "highest_rise_of_its_centre_with_any_ligands_still_near_it_Å": 5.54, "kinetic_energy_along_the_normal_eV": 3.67, "binding_that_remains_eV": 0.07, "spare_eV": 3.54, "gained_by_changes_of_spin_state_eV": 0.11, "drift_of_the_total_energy_%_of_the_kick": 0.3}, {"kick_eV": 31.28, "outcome": "SiO leaves", "others_that_flew_clear_and_were_taken_out": ["F, with 1.31 eV along the normal"], "after_fs": 87, "steps_calculated": 82, "highest_rise_of_its_centre_with_any_ligands_still_near_it_Å": 5.85, "kinetic_energy_along_the_normal_eV": 3.45, "binding_that_remains_eV": 0.09, "spare_eV": 3.29, "gained_by_changes_of_spin_state_eV": 0.12, "drift_of_the_total_energy_%_of_the_kick": 0.3}], "tests_of_the_method": {"The frozen removal energy in r²SCAN on a shifted 2×2 mesh": {"eV": 22.13, "difference_eV": 0.0, "difference_%": 0.0}}, "structure": {"about": "In Å, with atoms counted from 0.", "cell": [[12.048, 0.0, 0.0], [-0.184, 12.041, 0.0], [0.0, 0.0, 24.7]], "symbols": ["O", "Si", "Si", "Si", "O", "Si", "O", "O", "O", "O", "O", "O", "O", "O", "O", "O", "Si", "Si", "Si", "Si", "Si", "O", "O", "O", "O", "O", "H", "H", "O", "O", "H", "H", "H", "H", "Si", "Si", "O", "O", "O", "O", "O", "Si", "O", "O", "Si", "O", "O", "O", "Si", "O", "Si", "O", "Si", "Si", "Si", "Si", "O", "O", "O", "Si", "O", "O", "O", "O", "Si", "O", "O", "O", "O", "O", "O", "O", "O", "Si", "O", "Si", "O", "Si", "Si", "Si", "Si", "O", "O", "O", "F", "O", "F", "F", "Si", "Si", "O", "O", "F", "F", "F"], "positions": [[8.161, 3.645, 3.092], [6.606, 3.958, 3.436], [6.571, 8.685, 3.449], [0.771, 0.764, 3.654], [7.192, 10.182, 3.744], [9.444, 3.98, 4.027], [5.076, 8.57, 4.086], [7.549, 7.546, 4.092], [5.941, 2.668, 4.148], [2.237, 0.405, 4.21], [6.488, 5.182, 4.481], [9.145, 0.083, 4.704], [11.695, 0.874, 4.784], [9.067, 5.368, 4.81], [3.884, 10.753, 4.875], [9.703, 2.679, 4.951], [7.654, 6.183, 4.968], [7.948, 10.878, 5.0], [10.2, 1.178, 5.301], [4.285, 9.267, 5.312], [3.326, 0.06, 5.346], [8.806, 9.659, 5.647], [2.968, 8.441, 5.835], [6.863, 11.426, 6.101], [5.329, 9.28, 6.562], [2.308, 11.819, 6.685], [5.891, 4.253, 2.189], [6.495, 8.504, 2.0], [0.771, 2.226, 2.933], [0.269, 11.59, 2.618], [10.634, 4.226, 3.212], [2.94, 4.14, 3.884], [1.397, 2.37, 2.221], [11.44, 11.547, 2.236], [2.825, 4.303, 5.306], [5.243, 2.579, 5.617], [4.429, 1.192, 5.64], [2.623, 5.863, 5.619], [4.22, 3.782, 5.934], [1.6, 3.469, 5.967], [7.493, 6.422, 6.542], [2.891, 7.051, 6.657], [6.341, 2.725, 6.787], [10.255, 1.121, 6.925], [9.217, 9.654, 7.24], [4.375, 6.902, 7.329], [10.656, 10.292, 7.605], [11.473, 3.381, 7.422], [1.036, 3.305, 7.477], [9.207, 8.114, 7.678], [6.967, 11.531, 7.708], [8.822, 3.254, 7.591], [5.217, 8.209, 7.833], [7.999, 7.067, 7.921], [10.223, 2.47, 7.848], [7.419, 2.533, 7.948], [1.69, 7.07, 7.745], [7.725, 0.946, 8.079], [8.07, 10.42, 8.118], [2.079, 0.369, 8.142], [1.563, 1.901, 8.059], [0.675, 11.526, 8.739], [6.655, 7.805, 8.456], [1.51, 4.54, 8.412], [11.325, 10.768, 9.015], [5.561, 11.367, 8.481], [4.325, 8.819, 9.029], [8.701, 6.03, 8.944], [3.204, 12.405, 9.103], [6.953, 2.975, 9.435], [-0.42, 9.457, 9.917], [10.335, 2.117, 9.414], [10.241, 11.632, 9.856], [4.192, 9.124, 10.603], [11.452, 6.15, 8.806], [4.619, 11.9, 9.705], [10.129, 7.413, 10.699], [9.891, 0.982, 10.473], [10.118, 6.12, 9.735], [6.928, 1.924, 10.681], [1.767, 7.4, 11.524], [4.32, 10.718, 10.767], [5.617, 0.998, 10.505], [8.3, 1.051, 10.777], [6.775, 2.749, 12.01], [2.791, 8.589, 11.168], [10.179, 4.815, 10.623], [10.634, 1.226, 11.841], [1.027, 6.038, 8.81], [11.102, 8.605, 11.182], [0.343, 8.019, 11.952], [1.589, 6.388, 10.282], [10.286, 9.51, 12.176], [5.361, 8.419, 11.395], [2.326, 6.588, 12.748]], "held_atoms": [0, 1, 2, 3, 4, 5, 6, 7, 8, 9, 10, 11, 12, 13, 14, 15, 16, 17, 18, 19, 20, 21, 22, 23, 24, 25, 26, 27, 28, 29, 30, 31, 32, 33], "kicked_atoms": [89], "direction_of_the_kick": [0, 0, 1], "moves_of_over_0.2_Å_by_the_end_of_the_trial_at_29.57_eV": {"O 56": [0.08, 0.01, 0.19], "O 63": [-0.14, 0.1, 0.17], "O 67": [-0.05, 0.23, 0.29], "O 70": [0.48, 0.1, 0.06], "O 74": [-0.01, 0.21, 0.18], "O 76": [0.19, -0.03, 0.35], "Si 78": [0.01, 0.1, 0.28], "Si 80": [0.08, -0.02, 0.24], "O 85": [-0.07, 0.07, 0.3], "Si 88": [-0.08, 0.11, 0.18], "Si 89": [1.08, -1.16, 5.54], "O 90": [-0.45, -0.38, 3.11], "O 91": [-0.39, 0.17, 0.33], "F 92": [-1.14, 1.33, 2.56], "F 94": [0.32, -0.18, -0.02]}}, "run_times": ["r²SCAN relaxation in VASP (95 atoms): 824 s on 16 vCPUs (Intel Xeon).", "single point in VASP (r²SCAN), 6 runs (92 to 95 atoms): 95 to 5,150 s each on 16 vCPUs (AMD EPYC, Intel Xeon).", "single points of a free atom or molecule in VASP, in several spin states (r²SCAN), 3 runs (1 to 2 atoms): 33 to 53 s each on 16 vCPUs (AMD EPYC, Intel Xeon).", "a leg of a r²SCAN trajectory in VASP, 24 runs (95 atoms): 3,760 to 11,833 s each on 16 vCPUs (AMD EPYC, Intel Xeon).", "single points in VASP (r²SCAN, r²SCAN+rVV10, PBEsol, RPBE), 2 runs (94 to 95 atoms): 478 to 861 s each on 16 vCPUs (AMD EPYC).", "single points of a free atom or molecule in VASP, in several spin states (r²SCAN, r²SCAN+rVV10, PBEsol, RPBE) (1 atoms): 51 s on 16 vCPUs (AMD EPYC).", "r²SCAN single point in VASP, with Bader's charges by critic2 (95 atoms): 151 s on 16 vCPUs (AMD EPYC).", "single points in VASP (r²SCAN, HSE06), 2 runs (94 to 95 atoms): 458 to 2,652 s each on 16 vCPUs (AMD EPYC).", "single points of a free atom or molecule in VASP, in several spin states (r²SCAN, HSE06) (1 atoms): 46 s on 16 vCPUs (AMD EPYC)."]}